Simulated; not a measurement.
{"formula": "NaBaGaSe3", "space_group": "Pnma", "property": "Bader charges", "method": {"name": "r²SCAN+rVV10, with Bader's analysis of the density", "program": "our DFT code", "known_error": "In our tests on over 100 crystals, our DFT code's and VASP's mean charges of an element differed by 0.01 e in the median, and by about 0.3 e at most, in perchlorates, where our DFT code's match a calculation with all the electrons."}, "notes": ["Sites are numbered by element in the order of the structure's list, and are given only where an element's atoms differ by 0.05 e or more.", "A Bader charge is not an oxidation state: in a salt it's usually smaller, and in an alloy it also counts how the atoms share the space.", "Our own script averages the atoms' charges, and gives any maximum of the density on a bond between two like atoms of a non-metal or metalloid to those atoms.", "The remaining notes are on the crystal's structure and ground state.", "The gap in r²SCAN+rVV10 is typically 20 to 30% too narrow, by our tests."], "values": {"mean_charges_e": {"Na": 0.86, "Ba": 1.47, "Ga": 1.05, "Se": -1.12}, "charges_of_unlike_sites_e": {"Se1": -1.19, "Se2": -1.12, "Se3": -1.14, "Se4": -1.18, "Se5": -1.06}, "mean_basin_volumes_Å3": {"Na": 10.1, "Ba": 27.7, "Ga": 14.3, "Se": 38.5}}, "structure": {"cell": {"a": 20.495, "b": 9.146, "c": 7.147}, "sites": [["Na", "4a", 0, 0, 0], ["Na", "4c", 0.0967, 0.25, 0.3417], ["Ba", "8d", 0.1702, 0.511, 0.728], ["Ga", "4c", 0.3092, 0.25, 0.7449], ["Ga", "4c", 0.4566, 0.25, 0.8936], ["Se", "4c", 0.0592, 0.25, 0.7583], ["Se", "4c", 0.2357, 0.25, 1], ["Se", "4c", 0.2452, 0.25, 0.4722], ["Se", "4c", 0.4528, 0.25, 0.228], ["Se", "8d", 0.1124, 0.5513, 0.2649]], "relaxed_in": "r²SCAN+rVV10", "starting_structure": "a measured one from the Crystallography Open Database"}, "ground_state": {"method": "r²SCAN+rVV10", "program": "our DFT code", "energy_above_hull_meV_per_atom": 0, "magnetic_order": "none"}, "run_times": {"this_property": ["Our DFT code, r²SCAN+rVV10 single point with Bader charges (48 atoms, 32 k-points): 2.0 min on 16 vCPUs (Intel Xeon)."]}}